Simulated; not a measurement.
{"film": "Ir", "face": "Ir(111)", "precursor": "IrCl(CO)3", "co_reactants": ["NH3"], "about": "A calculated cycle of thermal atomic layer deposition (ALD), in growth on one face of the film itself, so it says nothing of nucleation on another material. Its values are calculated, and use a measurement only where they say so. The precursor and the process may never have been tried, and volatility wasn't calculated. * marks an adsorbed species, (g) a gas and (s) a solid. Formulas show which atoms are joined, and no multiple bonds.", "caveat": "In rev-vdW-DF2's tests of this slab with Cl, CO and an adatom, a finer k-mesh than the energies' moved an energy of adsorption by up to 0.02 eV (1.0%), a wider cell (where the site was the same) by 0.05 eV (2.3%), and more held layers by 0.06 eV (2.9%), where the percentages are of those energies' mean size.", "series": ["Thermal ALD on Ir(111) with NH3, in which the metal's precursor changes", "Thermal ALD on Ir(111) from IrCl(CO)3, in which the co-reactant changes", "Thermal ALD from IrCl(CO)3 and NH3, in which the film or its face changes"], "conditions": "IrCl(CO)3 at 10 Pa for 2 s, then NH3 at 100 Pa for 10 s, each followed by 5 s in vacuum.", "method": {"slab": "The slab was cut from the crystal at rev-vdW-DF2's lattice (a = 3.859 Å), and is 11.1 Å thick, with its lowest 67% of atoms held.", "dft": "Plane-wave PAW DFT in our DFT code. Each adsorbed fragment and each step was calculated alone on a slab about 11 to 14 Å wide. Learned potentials proposed poses and paths, and rev-vdW-DF2 gave the structures and the adsorbates' harmonic vibrations. r²SCAN+rVV10, optB88-vdW and RPBE are single points on those. optB88-vdW is close kin to rev-vdW-DF2, so their agreement shows little. RPBE has no dispersion, and can leave a molecule unbound on those structures, which acts as a false barrier to its landing, so its kinetics means little for bulky precursors.", "network": "The steps were listed by rule: the loss of each ligand, the scissions of small fragments, chosen transfers of H and of ligands, and the ways to volatile products. A step outside that list may be faster. A metal complex or silane that any of our cycles doses is taken only in the pose in which it lands, even where a step makes it on the face. Some have a form that is lower by 0.2 to about 2 eV, so such a step can be far too slow. No step here joins C* to C2*, which can matter. ", "rates": "Harmonic transition-state theory, on the adsorbates' own modes less a saddle's lowest, with those under 50 cm⁻¹ raised to that, and ideal gases with their full entropy. There's no tunnelling, and equivalent paths count once. Diffusion and a molecule's landing in its adsorbed state are assumed to have no barrier. An atom joins or leaves a solid, with no barrier, as a bare adatom. On a flat face a lone one usually lies well above the solid, so the last ligand may leave more easily at a real step or island. A metal atom can also do so with one of the face's O, as at a kink, and in a further run with one halogen. Either can give etching, which may or may not be real. Where DFT's layers of a compound film's own elements, or of Al or Zn, gather into islands, atoms also pass straight between those and the solids, which can speed etching as well as growth, though a step's values are a lone adatom's. Other atoms first have to leave theirs.", "simulation": "Our own mean-field rate equations, with 15 sites a nm² and nothing fitted to measurements, ran from the clean face for up to 100 cycles. Residues can go on building up for thousands, so even a growth that isn't marked as still changing may later fall, or stop. By-products never return, one with a metal, Si or B but no C or H leaves no faster than its vapour pressure in that functional allows (where it isn't also a reactant, and the calculated solids and 100 Pa of O2 can make it up; RPBE's is often many powers of ten above the others', and can give false etching), and the face keeps its structure. In a cycle, residues stay on top and block the face, and a solid that their chemical potentials favour is only noted. The precursor was also run by itself, on the steps that all its cycles on this face share, and once more with its metal's carbides, nitrides, oxides and phosphides free to grow and one atomic layer of the film within reach. Any carbon of its own can also become graphite, with no barrier, in a third such run, and in no other. In those three its own O, and its N except on a nitride, are crowded as its other fragments are. No other solid has a surface of its own, so the model can miss the growth of an oxide that ends a real window. The cycles ended sooner only where they repeated exactly, or were very slow to integrate. Any others are marked as still changing if their deposit varied by over 5% plus 0.005 atoms a nm² in the last 30, unless they swing. A swing's mean can depend on the time steps. Bare foreign adatoms that are under 1e-20 a site name no solid, unless the face also holds islands of them, or bare carbon chains. A gas whose solids weren't calculated is assumed to have another halide's vapour pressure: IrCl3 takes IrI3's. In rev-vdW-DF2 at 300 °C, 37 pairs of one metal's like chlorides, bromides and iodides, of which at least one was under 100 Pa, differed by a mean 0.8 powers of ten (6% of the free energy of vaporisation), and Mo's and Rh's fluorides by up to 4.", "crowding": "A fragment's binding weakens as in DFT's layers of it, or of one with the same two or more atoms other than H, and steeply beyond the densest, which a small cell can make too sharp for a large ligand. Any other, and NH3, is raised by the layer's spreading pressure times its van der Waals footprint, and if it's volatile by at most its binding. Any attraction in DFT's layers is left out, unless single atoms gather into islands. A gas with a calculated vapour pressure counts as volatile above 1e-4 Pa, a sharp switch that can itself start or stop the growth. Only this cycle's own layers lend their curves, so another cycle on this face may crowd the same fragment differently. A molecule that may lie on top of the layer takes almost no room, so one that evaporates slowly can pile up past a layer. A metal complex's saddle is raised as its reactants are, and any other by the mean of its two sides. There are no hydrogen bonds between unlike species, so NH3 and H2O are hindered too much. In 5678 of our rev-vdW-DF2 calculations of a fragment or a saddle in a layer of another, made after this rule was chosen, the mean rise was 0.52 eV, and 0.80 eV by this rule, whose mean error was 0.50 eV (77% of the rises' mean size). 40% of those layers were of O, CO, Cl or F, and 75% on pure metals. A full layer can jam, since a step's products need their whole size in it, which can give a false lack of growth. Growth can be very sensitive to those sizes: making one residue 7% smaller cut one cycle's a hundredfold, and giving fragments that differ only in H their own sizes, in place of one, moved some onsets by over 200 K, in several functionals alike. The model also assumes that H crowds only H, that bare metal atoms crowd only each other, that a co-reactant's own O, N, halogen, Si, B, Al or Zn species crowd only each other (but for O beside a halide or oxide precursor), and that all the rest crowd each other. In DFT's layers those groups do crowd each other. The assumption stands in for a real layer's defects and for reactions on top of it, so the groups' amounts can add up to more than a real face holds. One further run has a single group."}, "checks_against_measurements": ["This model missed our pass mark against published processes (70% of each outcome right, and temperatures within 50 K, better than guessing their median and 75% in order). So did an earlier version, whose cases guided its changes. It ran at its own doses, on flat faces, and is fitted to no case, but wasn't built blind to any. Growth counted, self-limited or not, at any temperature that the paper tried, unless one foreign solid stayed favoured. The figures are rev-vdW-DF2's. Its new cases are too few for a pass. Of 6 processes that grew the metal, it grew it in 3, but all of those are just old cases with one more dose. In 6 that grew an oxide or a nitride, it grew no metal, but nothing else either. For 7 precursors, its temperatures of decomposition were a mean 219 K from the published ones (42% of the absolute temperature; +162 K with its sign), or 120 K (23%; +40 K) if their carbon can become graphite, against 85 K for guessing their median. Many of the published ones are only upper bounds, and one is disputed. On the old cases, which are no test of the changes, it grew the metal in 19 of the 24 that did (RPBE in 4, and rev-vdW-DF2 in 2 if every adsorbate crowds every other), and wrongly in 3 of the 11 that didn't. It was off by 78 K (16%; +58 K) in 18 lowest reported temperatures of growth, against 47 K for guessing, and by 267 K (50%; +255 K) in 8 of decomposition, or 126 K (24%; +37 K) with graphite, against 86 K. Temperatures outside 50 to 650 °C count as those ends, and without graphite 9 of the 15 precursors didn't decompose below 650 °C. Most of the processes that grew the metal burn the ligands of Ru, Rh or Ir, and none confirms the model's growth from a chloride, or of a silicide or an aluminide.", "Against the tabulated enthalpies of 26 whole reactions of 12 precursors (halides, carbonyls and RuO₄), for each molecule of precursor, the mean absolute error was 1.57 eV (47% of the mean size) in rev-vdW-DF2, 1.59 (47%) in r²SCAN+rVV10, 1.94 (57%) in optB88-vdW and 1.76 (52%) in RPBE. Every one was too far uphill in every method, so the methods' spread doesn't show this error. VASP repeated three of them in all but RPBE, and was a further 0.05 to 0.36 eV uphill (2% to 13% of the error). In rev-vdW-DF2, 93 differences between them of over 0.3 eV (5.1 on average) were 15% off, and 95% had the right sign. So rev-vdW-DF2 missed our pass mark (0.5 eV and 15%). For 3 that burn two precursors' ligands, the mean absolute error was 5.53 eV (8.9% of the mean size) in rev-vdW-DF2, 4.46 (7.1%) in r²SCAN+rVV10, 5.67 (9.1%) in optB88-vdW and 4.88 (7.8%) in RPBE. So rev-vdW-DF2 missed our pass mark (the same).", "Against 15 barriers of small molecules on Ru, Rh, Ir and NiAl, derived from measurements (three are those of functionals that match molecular beams, one of them RPBE), the mean absolute error was 0.41 eV (46% of the mean size) in rev-vdW-DF2, 0.50 (55%) in r²SCAN+rVV10, 0.35 (39%) in optB88-vdW and 0.16 (18%) in RPBE. On average rev-vdW-DF2 put the 7 from the gas 0.56 eV (77%) too low, the 5 splittings on the surface 0.29 eV (31%) too low and the 3 recombinations 0.28 eV (22%) too high. In rev-vdW-DF2, 29 differences between them of over 0.2 eV (0.87 on average) were 58% off, and 86% had the right sign. So rev-vdW-DF2 missed our pass mark (0.2 eV and 25%, with differences under 50% off and 85% right in sign). RPBE met it. Trends between faces are barely tested. No measured case had a halogen, a precursor or a large ligand, or was on Mo or a silicide.", "Against 9 binding energies of H, O and small molecules on Ru, Rh and Ir, derived from measurements, the mean absolute error was 0.33 eV (29% of the mean size) in rev-vdW-DF2, 0.49 (43%) in r²SCAN+rVV10, 0.33 (29%) in optB88-vdW and 0.29 (25%) in RPBE. In rev-vdW-DF2, all of them were too strong. RPBE's error is mostly that of NH₃ and two alkanes, which it binds too weakly or not at all. In rev-vdW-DF2, 7 differences between them of over 0.2 eV (0.61 on average) were 25% off, and 100% had the right sign. So rev-vdW-DF2 missed our pass mark (0.2 eV and 25%, with differences under 50% off and 85% right in sign). Trends between faces are barely tested. No measured case had a halogen, a precursor or a large ligand, or was on Mo or a compound."], "this_network": {"fragments": 59, "steps": {"with a saddle": 95, "with an estimated top": 2, "dropped, since a fragment of theirs falls apart by itself": 1}, "layers": 17}, "how_steps_are_given": "Each functional's list is the reaction energy and the barrier (electronic, in eV), and log10 of the rate constant per second at 200, 300 and 400 °C. All are for the bare face, and count from reactants that lie apart, so crowding changes them. A rate is the constant times each reactant's coverage, and a landing's is for one site at its dose's pressure. The bonds and the prefactor are rev-vdW-DF2's, and the prefactor goes with the electronic barrier at 300 °C. The lists of fastest steps rank only scissions, chosen transfers and desorption, and not additions or most other reverse steps, which may be faster.", "cycle": {"simulation": "rev-vdW-DF2's at 200 °C", "outcome": "unlimited growth", "its last cycle's balance for each Ir atom, to two figures, without traces but with side reactions, which an endless supply of gas can make huge": "IrCl(CO)3(g) + 0.11 NH3(g) → Ir(s) + 0.34 Cl2(g) + 3 CO(g) + 0.053 N2(g) + 0.32 HCl(g)", "doubt": "For its gases to leave at 200 °C, the model's crowding has to weaken their binding: Cl2's by at least 2.0 eV. On a real face they may stay, or react in another way.", "route": "One closed route along that cycle's net flows, for one unit of Ir. Others run beside it, so its net reaction needn't be the balance. On balance this route takes up no NH3.", "net": {"reaction": "IrCl(CO)3(g) → Ir(s) + 1/2 Cl2(g) + 3 CO(g)", "electronic energy, and free energy at 200, 300 and 400 °C with each gas at 1 bar, in eV": {"rev-vdW-DF2": [2.79, 1.04, 0.71, 0.38], "r²SCAN+rVV10": [2.98, 1.23, 0.9, 0.57], "optB88-vdW": [2.81, 1.06, 0.72, 0.4], "RPBE": [2.94, 1.19, 0.85, 0.53]}, "agreement": "The functionals agree on the sign at 300 °C, where they differ by up to 0.19 eV, or 24% of its mean size.", "by_other_methods": {"about": "Enthalpy at 298 K, partly from measurement. The gases and the solid's free atoms are in each method, in Gaussians, with rev-vdW-DF2's vibrations. The atoms condense by their elements' measured enthalpies of sublimation (CRC Handbook, 2000), and a compound forms from its elements in rev-vdW-DF2. It has no spin–orbit coupling, whose lowering of a heavy atom would put deposition further downhill. No rate or simulation uses it. Against the tabulated enthalpies of 12 reductions of gaseous halides and oxides by H₂, the mean absolute error was 0.46 eV (20% of the mean size) in ωB97M-V, 0.55 (23%) in ωB97M(2) and 0.35 (15%) in CCSD(T). So ωB97M-V missed our pass mark (0.5 eV and 15%). On the 26 reactions by which the slabs' methods were checked, the mean absolute error was 0.72 eV (21% of the mean size) in ωB97M-V, 0.85 (25%) in ωB97M(2) and 0.32 (9.4%) in CCSD(T). On the 3 that burn ligands, the mean absolute error was 1.68 eV (2.7% of the mean size) in ωB97M-V, 1.68 (2.7%) in ωB97M(2) and 0.32 (2.1%) in CCSD(T) (on the 1 that gave a value). No scored case had Rh or Ir.", "enthalpy_at_25_°C_eV": {"CCSD(T)": 2.27, "ωB97M-V": 2.01, "ωB97M(2)": 2.8}}}, "doses": [{"dose": "IrCl(CO)3", "sum": "IrCl(CO)3(g) → Ir(s) + 1/2 Cl2(g) + 3 CO(g)", "steps": [{"step": "IrCl(CO)3(g) → IrCl(CO)3*", "rev-vdW-DF2": [-3.33, 0.0, 3.7, 3.6, 3.6], "r²SCAN+rVV10": [-3.95, 0.0, 3.7, 3.6, 3.6], "optB88-vdW": [-3.24, 0.0, 3.7, 3.6, 3.6], "RPBE": [-1.56, 0.0, 3.7, 3.6, 3.6]}, {"step": "IrCl(CO)3* → IrCl(CO)2* + CO*, with no saddle by assumption", "note": "Many starts of IrCl(CO)3* fell apart as they relaxed on the learned potential PET-MAD, so the simulation lets it split and rejoin with no saddle, beside any path that has one. DFT didn't test that.", "reaction_energy_eV": {"rev-vdW-DF2": -0.59, "r²SCAN+rVV10": -0.6, "optB88-vdW": -0.61, "RPBE": -0.77}}, {"step": "IrCl(CO)2* → IrCl(CO)* + CO*", "rev-vdW-DF2": [-0.39, 0.41, 8.8, 9.6, 10.1], "r²SCAN+rVV10": [-0.48, 0.4, 9.0, 9.7, 10.2], "optB88-vdW": [-0.37, 0.41, 8.9, 9.6, 10.2], "RPBE": [-0.35, 0.41, 8.9, 9.6, 10.2], "bonds_at_the_saddle": "Ir–C 3.17 Å", "log10_prefactor": 13.2}, {"step": "IrCl(CO)* → IrCl* + CO*", "rev-vdW-DF2": [-0.28, 0.41, 9.0, 9.8, 10.3], "r²SCAN+rVV10": [-0.27, 0.46, 8.5, 9.4, 10.0], "optB88-vdW": [-0.31, 0.37, 9.4, 10.1, 10.6], "RPBE": [-0.58, 0.18, 11.5, 11.8, 12.0], "bonds_at_the_saddle": "Ir–C 2.63 Å", "log10_prefactor": 13.4}, {"step": "IrCl* → Ir* + Cl*", "rev-vdW-DF2": [0.87, 1.1, 0.7, 2.8, 4.2], "r²SCAN+rVV10": [0.85, 1.14, 0.4, 2.5, 4.0], "optB88-vdW": [0.91, 1.09, 0.9, 2.9, 4.3], "RPBE": [1.25, 1.41, -2.5, 0.1, 2.0], "bonds_at_the_saddle": "Ir–Cl 3.48 Å", "log10_prefactor": 12.5}, {"step": "CO* → CO(g)", "times": "3", "rev-vdW-DF2": [2.18, 2.18, -6.5, -2.7, 0.0], "r²SCAN+rVV10": [2.43, 2.43, -9.2, -4.8, -1.8], "optB88-vdW": [2.13, 2.13, -6.0, -2.3, 0.4], "RPBE": [1.8, 1.8, -2.5, 0.7, 2.9], "log10_prefactor": 16.5}, {"step": "2 Cl* → Cl2(g)", "times": "1/2", "note": "No minimum was found for Cl2*, whose pieces stand for it.", "rev-vdW-DF2": [3.61, 3.61, -22.0, -15.5, -10.9], "r²SCAN+rVV10": [4.18, 4.18, -28.1, -20.5, -15.2], "optB88-vdW": [3.5, 3.5, -20.9, -14.6, -10.1], "RPBE": [2.54, 2.54, -10.6, -6.1, -2.9], "log10_prefactor": 16.2}, {"step": "Ir* → Ir(s)", "reaction_energy_eV": {"rev-vdW-DF2": -1.83, "r²SCAN+rVV10": -1.93, "optB88-vdW": -1.73, "RPBE": -1.72}}]}]}, "competing_reactions": {"fastest_steps_of_each_reactant_and_ligand": {"IrCl(CO)3*": [{"step": "IrCl(CO)3* → IrCl(CO)2* + CO*", "rev-vdW-DF2": [-0.59, 0.02, 12.4, 12.5, 12.5], "r²SCAN+rVV10": [-0.6, 0.02, 12.4, 12.4, 12.5], "optB88-vdW": [-0.61, 0.03, 12.4, 12.4, 12.4], "RPBE": [-0.77, 0.02, 12.4, 12.5, 12.5], "bonds_at_the_saddle": "Ir–C 2.74 Å", "log10_prefactor": 12.7}, {"step": "IrCl(CO)3* → Ir(CO)3* + Cl*", "rev-vdW-DF2": [-0.18, 0.13, 11.3, 11.5, 11.7], "r²SCAN+rVV10": [-0.14, 0.19, 10.6, 11.0, 11.2], "optB88-vdW": [-0.15, 0.15, 11.1, 11.3, 11.5], "RPBE": [-0.35, 0.11, 11.5, 11.7, 11.8], "bonds_at_the_saddle": "Ir–Cl 2.79 Å", "log10_prefactor": 12.7}, {"step": "IrCl(CO)3* + H* → Ir(CO)3* + HCl*", "rev-vdW-DF2": [1.0, 1.1, 2.3, 4.2, 5.6], "r²SCAN+rVV10": [1.22, 1.29, 0.2, 2.6, 4.2], "optB88-vdW": [0.96, 1.11, 2.1, 4.1, 5.6], "RPBE": [0.6, 0.95, 3.9, 5.6, 6.8], "bonds_at_the_saddle": "Ir–Cl 3.61 Å, Cl–H 1.36 Å", "log10_prefactor": 13.9}, {"step": "IrCl(CO)3* → IrCl(CO)3(g)", "rev-vdW-DF2": [3.33, 3.33, -16.6, -10.5, -6.3], "r²SCAN+rVV10": [3.95, 3.95, -23.2, -16.0, -11.0], "optB88-vdW": [3.24, 3.24, -15.6, -9.7, -5.6], "RPBE": [1.56, 1.56, 2.3, 5.0, 6.9], "log10_prefactor": 18.7}], "NH3*": [{"step": "NH3* → NH3(g)", "rev-vdW-DF2": [1.3, 1.3, 2.8, 4.9, 6.5], "r²SCAN+rVV10": [1.48, 1.48, 0.9, 3.4, 5.2], "optB88-vdW": [1.28, 1.28, 3.1, 5.2, 6.7], "RPBE": [0.74, 0.74, 8.8, 9.9, 10.7], "log10_prefactor": 16.4}, {"step": "NH3* + O* → NH2* + OH*", "rev-vdW-DF2": [0.56, 1.03, 2.9, 4.5, 5.7], "r²SCAN+rVV10": [0.54, 1.13, 1.8, 3.6, 4.9], "optB88-vdW": [0.59, 1.02, 3.0, 4.6, 5.8], "RPBE": [0.64, 0.96, 3.6, 5.1, 6.2], "bonds_at_the_saddle": "N–H 1.41 Å, H–O 1.12 Å", "log10_prefactor": 13.6}, {"step": "NH3* + NH* → 2 NH2*", "rev-vdW-DF2": [0.52, 1.02, 2.5, 4.2, 5.4], "r²SCAN+rVV10": [0.5, 1.08, 2.0, 3.7, 5.0], "optB88-vdW": [0.53, 1.02, 2.5, 4.2, 5.4], "RPBE": [0.59, 1.04, 2.4, 4.1, 5.3], "bonds_at_the_saddle": "N–H 1.23 Å, H–N 1.35 Å", "log10_prefactor": 13.2}, {"step": "NH3* → NH2* + H*", "rev-vdW-DF2": [0.3, 1.32, 0.7, 2.7, 4.2], "r²SCAN+rVV10": [0.25, 1.41, -0.3, 2.0, 3.6], "optB88-vdW": [0.33, 1.33, 0.5, 2.6, 4.1], "RPBE": [0.44, 1.38, 0.0, 2.2, 3.8], "bonds_at_the_saddle": "N–H 1.66 Å", "log10_prefactor": 14.3}], "CO*": [{"step": "CO* → CO(g)", "values": "as above"}, {"step": "CO* → C* + O*", "rev-vdW-DF2": [1.25, 3.12, -20.5, -14.8, -10.8], "r²SCAN+rVV10": [1.18, 3.24, -21.8, -15.9, -11.8], "optB88-vdW": [1.36, 3.23, -21.7, -15.8, -11.7], "RPBE": [1.66, 3.49, -24.5, -18.1, -13.6], "bonds_at_the_saddle": "C–O 1.82 Å", "log10_prefactor": 12.6}]}, "the_precursor_alone": {"about": "One dose and purge of the precursor on the clean face at 400 °C, in rev-vdW-DF2's simulation.", "gases_given_off_less_taken_up_per_nm2": {"CO(g)": 6700, "IrCl(CO)3(g)": -2200, "Cl2(g)": 1100, "Cl(g)": 0.019}, "left_on_each_nm2": {"Cl*": 7.8}, "doubt": "For its gases to leave at 400 °C, the model's crowding has to weaken their binding: Cl2's by at least 1.3 eV. On a real face they may stay, or react in another way.", "one_of_its_routes": "IrCl(CO)3(g) → Ir(s) + 1/2 Cl2(g) + 3 CO(g)", "steps": [{"step": "IrCl(CO)3(g) → IrCl(CO)3*", "values": "as above"}, {"step": "IrCl(CO)3* → IrCl(CO)2* + CO*, with no saddle by assumption", "values": "as above"}, {"step": "IrCl(CO)2* → IrCl(CO)* + CO*", "values": "as above"}, {"step": "IrCl(CO)* → IrCl* + CO*", "values": "as above"}, {"step": "IrCl* → Ir* + Cl*", "values": "as above"}, {"step": "CO* → CO(g)", "times": "3", "values": "as above"}, {"step": "2 Cl* → Cl2(g)", "times": "1/2", "values": "as above"}, {"step": "Ir* → Ir(s)", "values": "as above"}]}, "by_thermodynamics": {"about": "Each reactant's most favourable overall reaction by itself or with the film, whatever its rate, among the calculated solids and this network's gases, by rev-vdW-DF2's free energy at 300 °C.", "IrCl(CO)3": {"reaction": "IrCl(CO)3(g) → Ir(s) + 3/2 C(s) + 3/2 CO2(g) + 1/2 Cl2(g)", "electronic energy, and free energy at 200, 300 and 400 °C with each gas at 1 bar, in eV": {"rev-vdW-DF2": [-1.01, -1.26, -1.31, -1.36], "r²SCAN+rVV10": [-1.0, -1.25, -1.3, -1.35], "optB88-vdW": [-0.83, -1.08, -1.13, -1.18], "RPBE": [-0.26, -0.51, -0.56, -0.61]}, "agreement": "The functionals agree on the sign at 300 °C, where they differ by up to 0.75 eV, or 70% of its mean size."}, "NH3": {"reaction": "NH3(g) → 3/2 H2(g) + 1/2 N2(g)", "electronic energy, and free energy at 200, 300 and 400 °C with each gas at 1 bar, in eV": {"rev-vdW-DF2": [0.84, -0.01, -0.12, -0.24], "r²SCAN+rVV10": [0.99, 0.14, 0.03, -0.09], "optB88-vdW": [0.77, -0.08, -0.19, -0.31], "RPBE": [0.8, -0.05, -0.16, -0.28]}, "agreement": "The functionals disagree on the sign at 300 °C, where they differ by up to 0.22 eV, or 176% of its mean size."}}, "decomposition_in_the_gas": {"method": "Single points in Gaussian bases in our DFT code, on PBE0-D3(BJ) structures, for the single steps that a search with the learned potential OrbMol-v2 found likeliest. Saddles have transition-state theory's rates, and bonds that break without one a ceiling, from rejoining at every collision. The rates are for 10 Pa of the vapour in 100 Pa of N2, and are forward ones alone, so less is lost where the products rejoin. Surfaces, chains and routes of several steps aren't counted, and can be far faster. Against 5 measured rates of silanes' and aluminium alkyls' eliminations at high pressure, the rates were off by a mean factor of 18.1 in ωB97M-V, 19.8 in PBE0-D3(BJ) and 86.0 in r²SCAN-D4. As free-energy barriers, in ωB97M-V, 8 differences between them of over 0.2 eV (0.68 on average) were 29% off, and 100% had the right sign. So ωB97M-V missed our pass mark (tenfold, with differences under 50% off and 85% right in sign). No transition metal's rate was checked, nor the slowing at low pressure. These rates aren't in the simulation.", "IrCl(CO)3": {"fastest_at_400_°C": "IrCl(CO)3 → IrCl(CO)2 + CO", "log10 of a ceiling on the calculated channels' forward rate per second at 200, 300 and 400 °C": {"ωB97M-V": [0.7, 2.7, 3.9], "PBE0-D3(BJ)": [-0.1, 2.1, 3.5], "r²SCAN-D4": [0.0, 2.2, 3.6], "ωB97M(2)": [0.2, 2.4, 3.7], "CCSD(T)": [1.0, 2.9, 4.1]}}, "NH3": {"fastest_at_400_°C": "NH3 → NH2 + H", "log10 of a ceiling on the calculated channels' forward rate per second at 200, 300 and 400 °C": {"ωB97M-V": [-38.2, -29.6, -23.6], "PBE0-D3(BJ)": [-36.8, -28.6, -22.7], "r²SCAN-D4": [-36.3, -28.1, -22.3], "ωB97M(2)": [-38.4, -29.8, -23.8], "CCSD(T)": [-37.9, -29.4, -23.5]}}}}, "simulated_growth": {"about": "Simulated every 25 °C. Growth is the metal's atoms a nm² in the last cycle, and counts from 0.15. It's unlimited, as in chemical vapour deposition, if it's over 30 or if a dose of the precursor by itself still deposits over a quarter as much after 200 to 1,900 s of it, on the shared steps, which lack any traps or routes that this cycle's add. That deposit may then still be changing, by tenfold or more. What one reactant deposits otherwise is named at about that share, and etching is a net loss of the metal. Such rates assume an endless supply of gas. Self-limited growth needn't be saturated, since the cycle may clear the residues that stop a reactant by itself. A window is where growth is self-limited, the metal's share of the deposit is within 9 at.% of the film's, the precursor doesn't go on depositing with its residues, and no foreign solid is named. One is named only if it's favoured at the end of every dose (in unlimited growth, of the precursor's), among the elements and the incomplete set of compounds, nearly all binary, that were calculated. The face also has to hold over one atom a nm² of each of its foreign elements, even if only in whole ligands, so a solid may be favoured within a window too. Of several, the one that gains most for each of its atoms is named, though another may be more stable. All four functionals put every checked deposition from a halide, a carbonyl or RuO4 too far uphill, by about half of its enthalpy's mean size, so a lack of growth, or etching, may be false even where they agree.", "doubt": "The precursor's carbon has no sink in the model's main runs, so any that stays shuts the face, and limits the growth by assumption. A lack of deposition by the precursor alone, or a window's upper end, is therefore no sign that it's stable. In the other limit, if its carbon can also become graphite with no barrier, which may be too easy, the precursor alone first goes on depositing at 200 °C in rev-vdW-DF2. Only bare C atoms and chains become graphite, so any other fragments can jam the face, and delay that by over 100 K. IrCl3 (which is assumed to be as volatile as IrI3) leaves as fast as its vapour pressure in the model allows at 525 to 600 °C in rev-vdW-DF2; 575 to 650 °C in r²SCAN+rVV10; 550 to 650 °C in optB88-vdW. That rate is an upper bound, and the pressure can be several powers of ten off, so any etching, onset or end of growth there is unsure. At 200 to 250 °C in rev-vdW-DF2; 250 to 275 °C in r²SCAN+rVV10; 200 to 225 °C in optB88-vdW the face grows under a layer of IrCl3*, whose volatility is assumed and whose size is rough, so that growth may be false.", "rev-vdW-DF2": {"outcomes": {"50 to 175 °C": "no growth of Ir", "200 to 650 °C": "unlimited growth"}, "°C": [100, 150, 200, 250, 300, 350, 400], "Ir in a cycle": [0.019, 0.052, 0.34, 4.6, 42, 350, 2200], "Ir from the precursor alone, with no sink for its carbon": [0.019, 0, 0.16, 3.2, 39, 340, 2200], "Ir from the precursor alone, if its residues can form solids, and its carbon graphite, with no barrier": [0.019, 0, 0.16, 3.2, 39, 340, 2200], "still_changing_in_the_last_cycle": "100 and 150 °C", "earlier_cycles_that_did_grow_where_the_last_doesn't,_if_ten_or_more": {"100 °C": 20, "125 °C": 10, "150 °C": 52, "175 °C": 23}, "C left in broken ligands by its first dose": [0, 0, 0, 0, 0, 0, 0], "at_175_°C_where_the_cycles_give_no_growth": {"left_on_each_nm2": {"N*": 6.4, "IrCl3*": 3.3, "Cl*": 0.15}, "most_limiting_step": "NH3* + N* → NH2* + NH*, in the dose and purge of NH3. Its barrier on the bare face is 1.17 eV. Made ten times faster both ways, it raises the growth a few cycles later from 0.074 to 0.16, the most of 16 tried that pile up no residue. Over the last 20 of 200 more cycles the mean growth is 0.14 with that haste, and 0.072 without."}}, "r²SCAN+rVV10": {"outcomes": {"50 to 225 °C": "no growth of Ir", "250 to 650 °C": "unlimited growth"}, "°C": [100, 150, 200, 250, 300, 350, 400], "Ir in a cycle": [0.017, 0.032, 0.035, 0.52, 5.0, 31, 200], "Ir from the precursor alone, with no sink for its carbon": [0.021, 0, 0.0072, 0.16, 2.5, 26, 190], "Ir from the precursor alone, if its residues can form solids, and its carbon graphite, with no barrier": [0.021, 0, 0.0072, 0.16, 2.5, 26, 190], "still_changing_in_the_last_cycle": "175 °C", "earlier_cycles_that_did_grow_where_the_last_doesn't,_if_ten_or_more": {"125 °C": 10, "175 °C": 49, "200 °C": 27, "225 °C": 29}, "C left in broken ligands by its first dose": [0, 0, 0, 0, 0, 0, 0], "at_225_°C_where_the_cycles_give_no_growth": {"left_on_each_nm2": {"N*": 6.9, "IrCl3*": 3.3, "Cl*": 0.3}, "most_limiting_step": "NH3* + N* → NH2* + NH*, in the dose and purge of NH3. Its barrier on the bare face is 1.29 eV. Made ten times faster both ways, it raises the growth a few cycles later from 0.14 to 0.38, the most of 18 tried that pile up no residue. Over the last 20 of 200 more cycles the mean growth is 0.37 with that haste, and 0.14 without."}}, "optB88-vdW": {"outcomes": {"50 to 175 °C": "no growth of Ir", "200 to 650 °C": "unlimited growth"}, "°C": [100, 150, 200, 250, 300, 350, 400], "Ir in a cycle": [0.015, 0.047, 0.5, 5.3, 40, 310, 2000], "Ir from the precursor alone, with no sink for its carbon": [0.029, 0, 0.14, 2.8, 34, 300, 2000], "Ir from the precursor alone, if its residues can form solids, and its carbon graphite, with no barrier": [0.029, 0, 0.14, 2.8, 34, 300, 2000], "still_changing_in_the_last_cycle": "150 °C", "earlier_cycles_that_did_grow_where_the_last_doesn't,_if_ten_or_more": {"100 °C": 19, "150 °C": 58, "175 °C": 22}, "C left in broken ligands by its first dose": [0, 0, 0, 0, 0, 0, 0], "at_175_°C_where_the_cycles_give_no_growth": {"left_on_each_nm2": {"N*": 6.0, "IrCl3*": 3.2, "Cl*": 0.25, "IrCl2*": 0.057}, "most_limiting_step": "NH3* + N* → NH2* + NH*, in the dose and purge of NH3. Its barrier on the bare face is 1.14 eV. Made ten times faster both ways, it raises the growth a few cycles later from 0.11 to 0.36, the most of 16 tried that pile up no residue. Over the last 20 of 200 more cycles the mean growth is 0.35 with that haste, and 0.11 without."}}, "RPBE": {"outcomes": {"50 to 175 °C": "no growth of Ir", "200 to 650 °C": "unlimited growth"}, "°C": [100, 150, 200, 250, 300, 350, 400], "Ir in a cycle": [0, 0.0069, 0.39, 5.2, 19, 120, 700], "Ir from the precursor alone, with no sink for its carbon": [0, 0, 0.13, 2.8, 19, 120, 700], "Ir from the precursor alone, if its residues can form solids, and its carbon graphite, with no barrier": [0, 0, 0.13, 2.8, 19, 120, 700], "C left in broken ligands by its first dose": [0, 0, 0, 0, 0, 0, 0], "at_175_°C_where_the_cycles_give_no_growth": {"left_on_each_nm2": {"IrCl*": 5.5, "N*": 1.3}, "most_limiting_step": "IrCl* → Ir* + Cl*, in the dose and purge of NH3. Its barrier on the bare face is 1.41 eV. Made ten times faster both ways, it raises the growth a few cycles later from 0.058 to 0.51, the most of 13 tried that pile up no residue. Over the last 20 of 200 more cycles the mean growth is 0.51 with that haste, and 0.057 without. It makes a bare adatom, which real growth may not need."}}, "rev-vdW-DF2, if every adsorbate crowds every other": {"50 to 175 °C": "no growth of Ir", "200 to 650 °C": "unlimited growth"}, "rev-vdW-DF2, if a metal atom can join or leave the film with one halogen, as at a kink": {"50 to 75 °C": "no growth of Ir", "100 to 650 °C": "unlimited growth"}}, "one_simulated_cycle": {"about": "Cycle 97 of rev-vdW-DF2's simulation at 200 °C, on each nm². Only the largest amounts are given.", "doses": [{"dose": "IrCl(CO)3", "gases_given_off_less_taken_up": {"CO(g)": 1.0, "IrCl(CO)3(g)": -0.34, "Cl2(g)": 0.11}, "left_after_its_purge": {"N*": 6.3, "IrCl3*": 3.3, "Cl*": 0.18}}, {"dose": "NH3", "gases_given_off_less_taken_up": {"HCl(g)": 0.11, "NH3(g)": -0.036, "N2(g)": 0.018, "Cl2(g)": 0.0067}, "left_after_its_purge": {"N*": 6.3, "IrCl3*": 3.1, "Cl*": 0.63}}]}, "simulated_window_up_to_400_°C": {"rev-vdW-DF2": "none", "r²SCAN+rVV10": "none", "optB88-vdW": "none", "RPBE": "none", "agreement": "No functional has one.", "rev-vdW-DF2, if every adsorbate crowds every other": "none", "rev-vdW-DF2, if a metal atom can join or leave the film with one halogen, as at a kink": "none"}}